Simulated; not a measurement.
{"fragment": "AlH2Cp", "formula": "AlC5H7", "abbreviations": {"Cp": "cyclopentadienyl, C5H5"}, "face": "NiAl(110)", "about": "Part of a network of reactions for the thermal atomic layer deposition of NiAl on itself. The slab was cut from the crystal at rev-vdW-DF2's lattice (a = 2.881 Å), and is 6.2 Å thick, with its lowest 50% of atoms held and Al and Ni outermost. In rev-vdW-DF2 it had the lowest surface energy of 8 endings of 5 low-index faces that aren't polar, each in its smallest cell, at chemical potentials midway between those of the film's equilibria with its two neighbouring solids. In rev-vdW-DF2's tests of this slab with Cl, CO and an adatom, a finer k-mesh than the energies' moved an energy of adsorption by up to 0.02 eV (1.2%), a wider cell (where the site was the same) by 0.01 eV (1.1%), and more held layers by 0.04 eV (2.9%), where the percentages are of those energies' mean size.", "method": "Plane-wave PAW DFT. rev-vdW-DF2 made the structures and vibrations, from starts that learned potentials proposed, and r²SCAN+rVV10, optB88-vdW and RPBE are single points on those structures. optB88-vdW is close kin to rev-vdW-DF2, so their agreement shows little, and RPBE has no dispersion, so it binds large fragments too weakly. A star marks what is adsorbed. Each fragment is alone in its cell on a clean face, where a film that grows is crowded and rough. Energies are electronic, with no zero-point energy unless they say so. The slab is Al32Ni32, with its lowest 32 atoms held, in a cell of 0.94 nm² by 25 Å, with a dipole correction. Its k-mesh is 2×2 shifted for structures and 3×3 for energies, which are extrapolated from a Gaussian smearing of 0.2 eV. Each energy had a search for lower electronic states. rev-vdW-DF2's also tested for a magnet, and the other methods have spin only where it found one. Free molecules and solids were relaxed in rev-vdW-DF2 too, in cells and meshes of their own, and each method has one cutoff for them and the slab. Atoms count as bonded within 1.22 times the sum of their covalent radii plus 0.1 Å, and hollows of different stacking aren't told apart. Wavenumbers are with the slab held still, so by the reduced mass the stretch of a bond to one of its atoms is too low, by up to about half where that atom is much the lighter.", "search": "The learned potential PET-MAD relaxed 112 starts, which were made by docking it at random sites. It then tried 96 changes to the lowest. Another learned potential relaxed 144 more starts. DFT relaxed 5 of the proposed structures.", "known_errors": ["Against 9 binding energies of H, O and small molecules on Ru, Rh and Ir, derived from measurements, the mean absolute error was 0.33 eV (29% of the mean size) in rev-vdW-DF2, 0.49 (43%) in r²SCAN+rVV10, 0.33 (29%) in optB88-vdW and 0.29 (25%) in RPBE. In rev-vdW-DF2, all of them were too strong. RPBE's error is mostly that of NH₃ and two alkanes, which it binds too weakly or not at all. In rev-vdW-DF2, 7 differences between them of over 0.2 eV (0.61 on average) were 25% off, and 100% had the right sign. So rev-vdW-DF2 missed our pass mark (0.2 eV and 25%, with differences under 50% off and 85% right in sign). Trends between faces are barely tested. No measured case had a halogen, a precursor or a large ligand, or was on Mo or a compound.", "In all 26 whole reactions that were checked against tabulated enthalpies (of metal halides, carbonyls and RuO₄), all four methods put the way from the gaseous precursor to the film too far uphill, by a mean 1.6 to 1.9 eV a molecule (47% to 57% of the mean size). Their spread doesn't show this error, and how it's shared among the steps is unknown.", "A random 75 early fragments were searched again, about three times as hard and from another seed. In rev-vdW-DF2 that found a state over 0.1 eV lower (3% of a mean formation energy) in 6 of them, by at most 0.8 eV. The larger ones among them had had about 50 to 65 starts on PET-MAD, where later ones have 112."], "first_starts_that_became_something_else_on_PET-MAD": {"Al(Cp)* + 2 H*": 31, "AlH(Cp)* + H*": 13, "AlH(CpH)*": 1}, "adsorption_energy_eV": {"reaction": "AlH2Cp(g) → AlH2(Cp)*", "rev-vdW-DF2": -2.07, "r²SCAN+rVV10": -2.53, "optB88-vdW": -1.94, "RPBE": -1.29, "range": "1.24 eV, 63% of their mean size (0.59 eV without RPBE)", "signs": "agree"}, "formation_energy_eV": {"reaction": "Al(solid) + 5 CH4(g) → AlH2(Cp)* + 6.5 H2(g)", "rev-vdW-DF2": 4.51, "r²SCAN+rVV10": 4.88, "optB88-vdW": 4.46, "RPBE": 5.87, "range": "1.41 eV, 29% of their mean size (0.42 eV without RPBE)", "signs": "agree"}, "desorption": {"about": "Whole, by detailed balance with an ideal gas, assuming that every collision sticks with no barrier, on 15 sites a nm². It may react sooner. The adsorbate's atoms vibrate harmonically on a rigid slab, with imaginary modes and those under 50 cm⁻¹ raised to that, which understates the entropy of what is loosely bound.", "°C": [200, 300, 400], "rev-vdW-DF2_zero_point_change_on_adsorbing_eV": 0.01, "free_energy_of_adsorption_at_10_Pa_eV": {"rev-vdW-DF2": [-0.8, -0.54, -0.29], "r²SCAN+rVV10": [-1.25, -0.99, -0.74], "optB88-vdW": [-0.67, -0.41, -0.16], "RPBE": [-0.02, 0.24, 0.49]}, "log10_rate_constant_per_s": {"rev-vdW-DF2": [-4.6, -0.9, 1.7], "r²SCAN+rVV10": [-9.4, -4.9, -1.7], "optB88-vdW": [-3.2, 0.3, 2.7], "RPBE": [3.7, 6.0, 7.5], "range": [13.1, 10.9, 9.2], "range_without_RPBE": [6.2, 5.2, 4.4]}}, "in_rev-vdW-DF2": {"bonded": "Al to 2 Al and 2 Ni; H to 1 Ni (×2)", "bonds_to_the_slab_Å": {"Al1–Ni(s)": [2.35, 2.38], "Al1–Al(s)": [2.84, 2.88], "H12–Ni(s)": [1.54], "H13–Ni(s)": [1.54]}, "own_bonds_Å": {"C2–C4": 1.41, "C4–C6": 1.41, "Al1–C8": 2.12, "C6–C8": 1.42, "Al1–C10": 2.13, "C2–C10": 1.42, "C8–C10": 1.46, "Al1–H12": 1.88, "Al1–H13": 1.91}, "bader_charge_e": 0.36, "bader_charges_e": {"Al1": 1.88, "C2": -0.06, "C4": -0.04, "C6": -0.06, "C8": -0.39, "C10": -0.38}, "work_function_eV": {"clean": 4.89, "with_it": 4.35}, "d_band_centre_of_the_bonded_atoms_when_clean_eV": -1.53, "largest_move_of_a_slab_atom_Å": 0.22, "wavenumbers_cm-1": "29 47 57 102 122 169 192 215 242 252 477 581 607 738 742 754 772 790 822 828 844 896 975 1002 1054 1061 1107 1241 1323 1343 1425 1437 1690 1695 3105 3112 3123 3129 3141", "poses_and_their_eV_above_it_on_the_structures_mesh": [["Al to 2 Al and 2 Ni; H to 1 Ni (×2)", 0.0], ["Al to 2 Al and 1 Ni; H to 1 Al and 1 Ni; H to 1 Al", 0.4]], "structure_Å": "Al1 0.00 0.00 1.85; C2 -1.73 -0.28 3.95; H3 -2.77 0.04 3.88; C4 -1.28 -1.60 4.11; H5 -1.90 -2.48 4.16; C6 0.13 -1.59 4.06; H7 0.78 -2.47 4.11; C8 0.58 -0.26 3.88; H9 1.60 0.10 4.00; C10 -0.61 0.58 3.81; H11 -0.62 1.67 3.85; H12 -0.99 -1.55 1.49; H13 1.15 1.49 1.53; Al(s) -1.68 1.25 -0.07; Al(s) 1.79 -1.20 -0.06; Ni(s) 0.91 1.23 0.04; Ni(s) -0.81 -1.20 0.00"}, "doubts": ["Some of these results are doubtful; see the notes after them."], "notes_on_the_results": {"doubts": ["In DFT 3 of its 5 starts didn't stay whole, and the lowest of those became AlH(Cp)* + H*, so this minimum may be a high and short-lived one, whose energy is no guide to how strongly the face binds it."]}, "run_times": ["a search for a fragment's poses with the learned potential PET-MAD (77 atoms): 631 s on 16 vCPUs (AMD EPYC).", "relaxations with a learned potential, and not DFT (77 atoms): 19 s on one shared H100.", "rev-vdW-DF2 relaxation of a slab, 6 runs (64 to 77 atoms): 23 to 349 s each on 16 vCPUs (AMD EPYC).", "rev-vdW-DF2 single point on a slab, with a search for lower electronic states, 3 runs (64 to 77 atoms): 12 to 234 s each on 16 vCPUs (AMD EPYC).", "r²SCAN+rVV10 single point on a slab, with a search for lower electronic states, 2 runs (64 to 77 atoms): 68 to 139 s each on 16 vCPUs (AMD EPYC, Intel Xeon).", "optB88-vdW single point on a slab, with a search for lower electronic states, 2 runs (64 to 77 atoms): 25 to 40 s each on 16 vCPUs (AMD EPYC).", "RPBE single point on a slab, with a search for lower electronic states, 2 runs (64 to 77 atoms): 17 to 102 s each on 16 vCPUs (AMD EPYC, Intel Xeon).", "rev-vdW-DF2 force constants of an adsorbate by finite differences in the DFT code, 3 runs (77 atoms): 275 to 380 s each on 16 vCPUs (AMD EPYC)."]}